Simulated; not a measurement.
{"formula": "Ba4TiAs4", "space_group": "P-43n", "property": "refractive index and optical absorption", "method": {"name": "r²SCAN+rVV10 by independent particles, moved to HSE06's gap, without excitons, local fields, phonons or spin–orbit coupling", "program": "dft", "known_error": "In our tests on 54 crystals with direct gaps over 1.2 eV, it missed the refractive index measured below the gap by 3% on average, while Abbe numbers were about a quarter too high, and absorption near the edge was often only half the measured."}, "notes": ["The onsets share the error of HSE06's gap. In our tests on 150 semiconductors to which it gave 1 to 4 eV, HSE06 missed the measured gap by 0.3 eV on average, and was up to about 1 eV too narrow in ionic ones.", "The remaining notes are on the crystal's structure and ground state.", "The gap in r²SCAN+rVV10 is typically 20 to 30% too narrow, by our tests."], "caution": "Some of these results are doubtful; see the notes after them.", "values": {"refractive_index_at_long_wavelengths": 2.92, "electronic_permittivity": 8.54, "refractive_index_at_589_nm": 3.65, "abbe_number": null, "onset_of_direct_absorption_at_1_per_μm_eV": 1.64, "onset_above_band_gap_eV": 0.02, "onset_of_direct_absorption_at_10_per_μm_eV": 1.84, "direct_absorption_at_589_nm_per_μm": 25, "efficiency_of_an_ideal_solar_cell_0.5_μm_thick_by_direct_absorption_percent": 29.6}, "structure": {"cell": {"a": 13.456}, "sites": [["Ba", "8e", 0.1485, 0.1485, 0.1485], ["Ba", "24i", 0.0924, 0.3515, 0.8635], ["Ti", "2a", 0, 0, 0], ["Ti", "6c", 0.25, 0.5, 0], ["As", "8e", 0.394, 0.394, 0.394], ["As", "24i", 0.105, 0.3513, 0.612]], "relaxed_in": "r²SCAN+rVV10", "starting_structure": "a measured one from the Crystallography Open Database"}, "ground_state": {"method": "r²SCAN+rVV10", "program": "dft", "energy_above_hull_meV_per_atom": 0, "magnetic_order": "none"}, "notes_on_the_results": {"notes": ["Every transition is moved up by 0.34 eV, which makes the least direct gap 1.62 eV, as in HSE06. That is also its band gap.", "The transition across r²SCAN+rVV10's least direct gap, at Γ, is weak: its Kane energy 2|p|²/m is 0.48 eV, as a mean over polarisations. Several states lie at each end, and the Kane energy is summed over those at one end. The first transition at that point whose mean Kane energy is 1 eV or more lies 0.32 eV higher.", "Up to 9 eV, the mean ε₂, smoothed by 0.1 eV, has peaks of 9.2 at 2.3 eV, 7.4 at 3.5 eV, 8.3 at 4.5 eV and 7.4 at 5.6 eV.", "Light of 589 nm lies above the direct gap, so the index there is the real part of a complex one, which we haven't tested and which can change fast with the wavelength. The index doesn't rise from 656 nm to 486, where it is 3.90 and 3.00, so it has no Abbe number.", "Sunlight (AM1.5G) offers 24.8 mA/cm² above the band gap of 1.62 eV, of which a film 500 nm thick on a mirror, with no reflection at its front, absorbs 24.3. With only the radiative loss of a perfect absorber with that gap, a film's efficiency would be 29.6%.", "Spin–orbit coupling, which is left out, narrows the band gap by 0.05 eV, and may move the onsets by as much."]}, "run_times": {"this_property": ["HSE06 single point (72 atoms, 4 k-points): 41 s on 32 vCPUs (AMD EPYC).", "r²SCAN+rVV10 single point with independent-particle optics (72 atoms, 3×3×3 k-mesh, 1,062 bands, k·p interpolation between the k-points): 5.2 min on 16 vCPUs (AMD EPYC).", "r²SCAN+rVV10 single point with independent-particle optics (72 atoms, 3×3×3 k-mesh, 1 k-point for the optics, 316 empty bands): 6.2 min on 16 vCPUs (AMD EPYC).", "Together these used 3.4 vCPU-hours."]}}